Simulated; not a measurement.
{"material": "amorphous SiO₂/largely crystalline HfO₂ with an oxide layer of 75% Y and 25% La", "family": "dipole layers between amorphous silica and largely crystalline hafnia", "design": {"dopant": "Y", "codopant": "La", "share": 25}, "added_cations_1e14_per_cm2": {"La": 1.81, "Y": 5.44}, "method": "Learned potentials made this structure. NEP89 quenched the two films, and PET-MAD relaxed them, and then, with every mass set to 25 u, melted the middle of the stack at 5000 K, held it at 3200 K for 4.5 ps, cooled it to 1400 K in 9 ps and then to 100 K, and relaxed it. r²SCAN at 500 eV (PAW, Γ point, dipole correction) then relaxed it for up to 12 steps, towards 0.12 eV/Å. Atoms tagged 0 stayed where the potentials put them, and those tagged 2 moved as one body. The undoped stacks' and crystalline oxides' values were calculated beforehand in the DFT code, with the same PAW files. A threshold shift is the vacuum step of a blank, which is the same stack with a layer of HfO₂, less this stack's.", "check_against_measurements": "This method missed its check: for six elements, differences between mean shifts were 0.32 V off, where 0.25 was allowed and predicting no change gives 0.44. That supports a large change's direction, and not its size. The other quantities are unchecked. Measured with Y alone, in other stacks: −0.14 V for 0.1 nm of its oxide, and −0.22 V for 0.7 nm (Zheng et al., IEEE Transactions on Electron Devices, 2022).", "limits": "There is no silicon channel, gate metal or fixed charge, and the layer was put at the interface by hand. The potentials have no explicit long-range electrostatics. PET-MAD's energies favour large dipoles more than r²SCAN's do, so it probably exaggerates differences between layers. The slab's free faces can set its gap. The melt's height is fixed by an assumed volume for each oxide, which the added thickness mostly repeats.", "note": "This is one small glass. Its step scatters from glass to glass by 0.6 to 1.2 V, depending on the layer, so only the mean of many is a prediction. A state's shares are as the DFT code divides it among the atoms, and another division would give other shares.", "zero_of_the_shifts": "The blank only adds HfO₂ to HfO₂, which should shift nothing, yet its vacuum step lies 0.26 ± 0.05 V from that of the stack with no layer, for an unknown cause. So the zero of these shifts is unsure by about that much, and those from the blank were mostly more negative than the measured ones.", "threshold_shift_of_all_cells_V": {"mean": -0.357, "standard_error": 0.072, "cells": 128, "mean_from_the_stack_with_no_layer": -0.092}, "r2SCAN": {"vacuum_step_hafnia_less_silica_eV": -1.54, "slab_gap_eV": 4.485, "highest_filled_state_shares": {"O": 0.92, "Si": 0.0, "Hf": 0.01, "Y": 0.05, "La": 0.02}, "lowest_empty_state_shares": {"O": 0.4, "Si": 0.0, "Hf": 0.59, "Y": 0.0, "La": 0.0}, "threshold_shift_V": 0.145, "largest_force_left_eV_per_angstrom": 0.086, "dopants": {"La": {"effective_coordination_number": 3.89, "oxygen_bond_angstrom": 2.357, "share_of_its_oxygens_on_Si": 0.75, "share_of_its_oxygens_on_Hf": 0.38}, "Y": {"effective_coordination_number": 5.47, "oxygen_bond_angstrom": 2.265, "share_of_its_oxygens_on_Si": 0.46, "share_of_its_oxygens_on_Hf": 0.61}}, "Si_O_Si_bridges": 40, "oxygens_on_one_Si": 16, "O_O_bonds": 0}, "structure_from_the_learned_potentials": {"cell_angstrom": [10.5, 10.5, 29.0], "elements": "O O Si O Si O O O O O Si Si O O O O O O O Si O O Si O O O O O Si O O O O Si O Si O Si O O Si O O O Si O O O Si O Si Si Si Si Si O O O O O O O O O Si Si Si Si O Si O Si O O O Hf O O O O O O O Hf Hf O O O O O Hf Hf O O O O O O Hf Hf O O Hf O Hf O O Hf Hf O Hf Hf O O Hf O Hf O O Hf O O O O O O Hf O Hf O O Hf O O O Hf O Hf Hf O O Hf Hf O O O Y O Y La O La Y Y O Y O O O O O O Y O", "tags": "11101100100001111100010011001010101110101001101101000000001100000111111121221212111222211121221111211111122112211222122221212222112211121122211211111111111111111111", "positions_angstrom": [[2.37, 5.614, 17.843], [10.349, 4.088, 9.518], [2.356, 0.438, 9.45], [2.556, 7.418, 8.685], [1.643, 2.2, 11.864], [5.184, 4.426, 15.489], [2.048, 0.667, 7.858], [3.734, 3.728, 5.925], [1.595, 9.577, 9.807], [0.396, 8.59, 7.641], [4.088, 7.032, 8.335], [5.14, 9.681, 6.806], [4.251, 5.845, 7.248], [2.539, 3.558, 11.887], [6.137, 9.202, 10.173], [5.535, 3.035, 17.863], [0.257, 7.43, 10.05], [3.062, 6.102, 11.66], [7.866, 5.01, 7.536], [4.957, 4.532, 6.609], [5.914, 10.472, 8.008], [8.225, 0.027, 9.318], [1.022, 4.642, 8.499], [4.654, 8.32, 7.545], [6.293, 1.306, 10.474], [6.232, 5.986, 11.943], [7.579, 8.41, 7.836], [7.849, 2.363, 8.275], [9.702, 3.627, 10.966], [9.134, 9.117, 5.764], [0.133, 2.792, 12.058], [1.551, 3.405, 7.587], [7.01, 4.557, 9.818], [1.189, 8.236, 8.989], [7.716, 7.102, 16.272], [3.081, 4.676, 10.878], [5.917, 8.517, 14.239], [7.139, 3.821, 8.355], [3.482, 8.206, 13.237], [9.204, 5.132, 5.393], [2.696, 6.757, 13.057], [6.347, 9.361, 5.731], [3.873, 10.435, 6.133], [2.259, 4.933, 9.513], [9.068, 6.626, 15.405], [7.524, 7.031, 5.65], [4.613, 4.302, 10.616], [1.733, 1.631, 10.336], [2.306, 0.413, 6.275], [3.914, 0.272, 9.906], [7.704, 5.474, 5.987], [7.001, 9.549, 8.831], [0.225, 5.644, 5.78], [2.143, 3.384, 6.045], [7.676, 8.526, 6.211], [5.615, 3.677, 7.826], [6.231, 4.824, 5.581], [2.024, 1.841, 5.541], [5.091, 6.599, 9.554], [8.616, 2.427, 10.73], [0.423, 7.21, 5.324], [0.58, 5.734, 7.374], [1.295, 9.807, 5.609], [1.266, 4.502, 5.216], [0.193, 8.676, 6.049], [4.638, 9.305, 13.572], [5.79, 5.422, 10.494], [7.748, 1.534, 9.723], [9.203, 5.673, 18.239], [5.538, 3.014, 16.174], [4.984, 10.224, 12.289], [5.295, 0.02, 10.711], [9.209, 7.024, 21.949], [0.521, 0.426, 20.077], [7.459, 9.777, 23.723], [5.712, 8.488, 23.343], [3.975, 0.43, 20.079], [2.214, 4.504, 21.76], [7.488, 10.15, 16.222], [3.963, 2.094, 23.782], [7.422, 3.134, 19.638], [4.181, 10.141, 14.923], [2.216, 2.964, 17.94], [9.216, 3.245, 23.348], [0.461, 0.66, 22.249], [5.717, 4.496, 21.763], [0.465, 2.094, 23.776], [5.375, 0.268, 17.87], [4.202, 7.688, 16.382], [2.234, 0.418, 18.056], [9.21, 8.489, 23.342], [9.193, 9.511, 19.728], [3.956, 9.778, 23.717], [7.46, 7.336, 23.77], [0.472, 3.146, 19.807], [0.466, 8.368, 19.92], [3.9, 5.664, 20.05], [5.73, 5.764, 18.198], [7.461, 5.905, 22.243], [5.714, 9.301, 16.237], [7.484, 8.332, 19.93], [9.344, 2.949, 17.83], [5.746, 9.597, 19.661], [0.099, 1.227, 16.226], [2.168, 9.536, 19.605], [3.958, 7.338, 23.769], [3.961, 4.533, 23.715], [2.237, 4.309, 19.601], [0.451, 1.693, 18.315], [0.457, 9.779, 23.714], [3.96, 5.907, 22.243], [7.516, 6.919, 18.427], [7.446, 5.624, 20.108], [7.465, 2.092, 23.784], [3.962, 0.66, 22.255], [0.463, 4.535, 23.711], [4.034, 7.004, 18.291], [5.715, 9.747, 21.765], [2.212, 7.026, 21.945], [5.716, 3.242, 23.35], [2.214, 1.774, 21.961], [3.953, 8.424, 19.711], [5.711, 7.02, 21.953], [9.354, 0.296, 18.192], [2.209, 9.75, 21.759], [9.213, 4.499, 21.76], [2.214, 3.246, 23.345], [5.714, 1.771, 21.968], [3.866, 1.69, 18.388], [7.384, 0.366, 20.011], [9.212, 1.775, 21.964], [7.463, 0.657, 22.256], [9.273, 8.23, 18.092], [8.89, 7.414, 13.986], [5.931, 8.296, 18.038], [2.21, 8.49, 23.339], [0.609, 5.675, 20.023], [5.735, 4.305, 19.638], [0.46, 5.909, 22.238], [7.466, 4.533, 23.718], [9.205, 9.75, 21.763], [9.167, 4.172, 19.583], [0.394, 6.939, 18.428], [0.462, 7.339, 23.765], [9.279, 4.934, 11.787], [1.091, 9.577, 15.241], [2.146, 0.995, 15.122], [6.981, 2.407, 15.843], [7.505, 1.573, 17.945], [9.614, 3.013, 15.063], [8.743, 5.073, 15.082], [6.354, 6.147, 14.174], [9.614, 9.642, 16.261], [2.88, 4.317, 15.941], [1.151, 7.11, 13.261], [2.102, 7.832, 15.583], [3.966, 3.123, 19.836], [2.031, 8.14, 17.939], [4.057, 2.214, 16.1], [1.342, 3.252, 15.057], [2.024, 1.186, 13.02], [0.01, 6.976, 16.172], [9.943, 6.927, 11.975], [3.099, 5.95, 14.414]]}, "structure_after_r2SCAN": {"cell_angstrom": [10.5, 10.5, 29.0], "elements": "O O Si O Si O O O O O Si Si O O O O O O O Si O O Si O O O O O Si O O O O Si O Si O Si O O Si O O O Si O O O Si O Si Si Si Si Si O O O O O O O O O Si Si Si Si O Si O Si O O O Hf O O O O O O O Hf Hf O O O O O Hf Hf O O O O O O Hf Hf O O Hf O Hf O O Hf Hf O Hf Hf O O Hf O Hf O O Hf O O O O O O Hf O Hf O O Hf O O O Hf O Hf Hf O O Hf Hf O O O Y O Y La O La Y Y O Y O O O O O O Y O", "tags": "11101100100001111100010011001010101110101001101101000000001100000111111121221212111222211121221111211111122112211222122221212222112211121122211211111111111111111111", "positions_angstrom": [[2.384, 5.914, 17.459], [10.363, 4.098, 9.527], [2.346, 0.441, 9.423], [2.556, 7.418, 8.685], [1.732, 2.263, 11.762], [5.122, 4.659, 15.145], [2.048, 0.667, 7.858], [3.734, 3.728, 5.925], [1.584, 9.583, 9.818], [0.396, 8.59, 7.641], [4.088, 7.032, 8.335], [5.14, 9.681, 6.806], [4.251, 5.845, 7.248], [2.483, 3.706, 11.814], [6.135, 9.262, 10.186], [5.553, 3.306, 17.468], [0.23, 7.399, 9.99], [3.105, 6.26, 11.438], [7.866, 5.01, 7.536], [4.957, 4.532, 6.609], [5.914, 10.472, 8.008], [8.238, 0.015, 9.32], [1.022, 4.642, 8.499], [4.654, 8.32, 7.545], [6.289, 1.392, 10.358], [6.358, 6.12, 11.85], [7.579, 8.41, 7.836], [7.849, 2.363, 8.275], [9.732, 3.59, 10.947], [9.134, 9.117, 5.764], [0.17, 2.707, 12.0], [1.551, 3.405, 7.587], [7.042, 4.55, 9.818], [1.189, 8.236, 8.989], [7.711, 7.349, 15.933], [3.116, 4.767, 10.805], [5.858, 8.822, 13.945], [7.139, 3.821, 8.355], [3.4, 8.461, 12.923], [9.204, 5.132, 5.393], [2.667, 6.979, 12.772], [6.347, 9.361, 5.731], [3.873, 10.435, 6.133], [2.31, 4.941, 9.428], [9.094, 6.935, 15.089], [7.524, 7.031, 5.65], [4.658, 4.358, 10.659], [1.785, 1.712, 10.235], [2.306, 0.413, 6.275], [3.917, 0.283, 9.763], [7.704, 5.474, 5.987], [7.001, 9.549, 8.831], [0.225, 5.644, 5.78], [2.143, 3.384, 6.045], [7.676, 8.526, 6.211], [5.615, 3.677, 7.826], [6.231, 4.824, 5.581], [2.024, 1.841, 5.541], [5.139, 6.614, 9.514], [8.643, 2.4, 10.716], [0.423, 7.21, 5.324], [0.58, 5.734, 7.374], [1.295, 9.807, 5.609], [1.266, 4.502, 5.216], [0.193, 8.676, 6.049], [4.525, 9.557, 13.352], [5.845, 5.464, 10.474], [7.773, 1.532, 9.689], [9.223, 5.991, 17.87], [5.528, 3.246, 15.787], [4.919, 10.54, 12.158], [5.282, 0.129, 10.592], [9.228, 7.368, 21.526], [0.544, 0.775, 19.651], [7.479, 10.121, 23.3], [5.731, 8.832, 22.92], [3.969, 0.771, 19.669], [2.233, 4.849, 21.336], [7.455, 10.442, 15.869], [3.982, 2.438, 23.358], [7.42, 3.451, 19.243], [4.034, 10.302, 14.732], [2.205, 3.262, 17.532], [9.235, 3.59, 22.924], [0.48, 1.005, 21.825], [5.736, 4.84, 21.339], [0.484, 2.439, 23.353], [5.365, 0.566, 17.49], [4.283, 7.862, 16.001], [2.24, 0.722, 17.597], [9.229, 8.833, 22.918], [9.198, 9.839, 19.307], [3.976, 10.123, 23.294], [7.48, 7.681, 23.346], [0.489, 3.477, 19.408], [0.48, 8.717, 19.504], [3.92, 5.997, 19.648], [5.756, 6.052, 17.794], [7.48, 6.25, 21.82], [5.7, 9.604, 15.933], [7.5, 8.66, 19.556], [9.334, 3.255, 17.488], [5.765, 9.922, 19.268], [0.007, 1.555, 15.782], [2.185, 9.866, 19.183], [3.978, 7.683, 23.346], [3.98, 4.878, 23.292], [2.233, 4.629, 19.191], [0.428, 2.025, 17.899], [0.476, 10.124, 23.29], [3.979, 6.252, 21.82], [7.532, 7.229, 18.066], [7.457, 5.939, 19.709], [7.484, 2.436, 23.361], [3.981, 1.005, 21.832], [0.482, 4.879, 23.287], [4.047, 7.297, 17.939], [5.734, 10.091, 21.341], [2.231, 7.371, 21.522], [5.735, 3.587, 22.926], [2.233, 2.119, 21.538], [3.971, 8.768, 19.324], [5.73, 7.365, 21.53], [9.376, 0.596, 17.765], [2.228, 10.095, 21.336], [9.233, 4.844, 21.336], [2.233, 3.59, 22.922], [5.734, 2.116, 21.544], [3.87, 2.005, 17.993], [7.404, 0.698, 19.583], [9.231, 2.119, 21.54], [7.482, 1.002, 21.833], [9.262, 8.54, 17.698], [8.976, 7.871, 13.765], [5.935, 8.586, 17.69], [2.229, 8.835, 22.915], [0.639, 6.015, 19.628], [5.751, 4.606, 19.225], [0.48, 6.254, 21.814], [7.485, 4.877, 23.294], [9.224, 10.094, 21.339], [9.17, 4.482, 19.184], [0.404, 7.266, 18.041], [0.481, 7.683, 23.342], [9.34, 4.836, 11.872], [1.069, 9.834, 14.936], [2.123, 1.243, 14.942], [6.97, 2.684, 15.421], [7.542, 1.889, 17.517], [9.654, 3.327, 14.414], [8.826, 5.403, 14.69], [6.168, 6.45, 14.074], [9.577, 9.933, 15.808], [2.856, 4.57, 15.593], [1.112, 7.246, 12.981], [2.142, 8.129, 15.26], [3.968, 3.462, 19.418], [2.095, 8.436, 17.571], [4.06, 2.444, 15.744], [1.372, 3.506, 14.651], [2.222, 1.232, 12.837], [0.042, 7.261, 15.856], [9.809, 6.96, 11.859], [3.142, 6.23, 14.13]]}, "run_times": ["melt and quench of 2 cells with the learned potential PET-MAD, 64 runs (164 atoms): 2,254 to 5,238 s each on 4 vCPUs (AMD EPYC, Intel Xeon).", "r²SCAN relaxation, 128 runs (164 atoms): 128 to 759 s each on 16 vCPUs (AMD EPYC, Intel Xeon).", "HSE06 single point, 4 runs (164 atoms): 476 to 512 s each on 16 vCPUs (AMD EPYC)."]}